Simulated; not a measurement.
{"material": "amorphous B₄₉C₂₄H₁₇N₁₀ at 2.634 g/cm³", "nominal_atomic_percent": {"B": 49.0, "C": 24.0, "H": 17.0, "N": 10.0}, "how_its_cells_were_made": "Learned potentials (NEPs) cooled 6 melts of about 113 atoms (starting temperature 3500 to 4000 K) at 34 to 490 K/ps, at the stated density. Of several coolings of each, the amorphous one of lowest energy was annealed by the learned potential PET-MAD. The amorphous ones were 6 from NEP89. VASP, in r²SCAN+rVV10 without spin, then relaxed each glass's atoms at 0 K. Springs hindered gas molecules from forming while it was hot. The density is an input. So fast a quench leaves far more dangling bonds than a real film has, and the composition may really crystallise or unmix.", "cell": "Number 1 of 6. One cell's values scatter about the glass's.", "atoms_in_the_cell": {"B": 56, "C": 27, "H": 19, "N": 11}, "structure": {"method": "A learned potential's quench, last relaxed in r²SCAN+rVV10 by our DFT code.", "cubic_cell_side_angstrom": 8.859, "positions_angstrom": {"B": [[5.45, 6.85, 0.35], [3.97, 7.75, 8.49], [1.8, 2.36, 6.01], [4.96, 3.65, 4.48], [0.33, 2.0, 4.9], [0.65, 1.05, 6.21], [1.0, 6.23, 1.39], [4.06, 6.63, 2.42], [6.57, 7.39, 2.56], [2.04, 4.9, 1.99], [4.89, 1.25, 1.19], [1.46, 7.15, 3.87], [7.65, 5.04, 3.47], [3.76, 0.59, 8.78], [5.42, 7.58, 7.57], [7.6, 7.96, 5.2], [5.14, 1.29, 4.58], [0.49, 3.98, 7.37], [4.49, 0.08, 7.34], [8.15, 5.79, 0.81], [0.37, 4.61, 1.44], [3.18, 4.51, 6.75], [2.47, 3.5, 3.79], [6.11, 8.78, 4.85], [7.95, 0.86, 2.77], [1.74, 8.63, 6.4], [0.36, 8.2, 5.44], [7.09, 8.83, 0.36], [4.31, 8.51, 1.51], [4.43, 2.45, 6.5], [4.97, 8.24, 6.0], [4.99, 6.45, 6.37], [3.8, 2.15, 0.3], [0.06, 0.29, 0.88], [2.32, 3.2, 8.72], [0.89, 5.94, 5.85], [6.78, 4.5, 5.09], [8.42, 1.28, 7.42], [0.23, 7.54, 8.09], [6.96, 2.96, 5.82], [5.25, 7.08, 4.7], [1.25, 1.84, 7.67], [6.68, 2.24, 1.9], [3.25, 0.27, 5.98], [7.52, 5.78, 7.05], [5.54, 4.78, 7.52], [6.18, 1.88, 8.13], [1.73, 8.11, 1.58], [3.2, 5.61, 4.73], [8.35, 7.15, 2.06], [4.26, 4.76, 0.68], [2.99, 7.72, 3.62], [6.64, 4.94, 1.24], [2.22, 1.34, 0.1], [3.51, 1.37, 4.36], [2.46, 6.83, 6.93]], "C": [[1.43, 1.39, 2.7], [8.54, 2.83, 8.04], [4.76, 1.51, 7.71], [1.9, 3.57, 7.12], [6.21, 3.68, 2.19], [8.76, 5.09, 6.57], [5.57, 2.51, 5.32], [4.4, 3.82, 7.34], [6.39, 1.41, 0.69], [1.59, 5.71, 4.49], [2.65, 2.03, 3.2], [1.45, 7.22, 0.27], [7.71, 8.55, 1.82], [6.06, 4.39, 3.57], [3.82, 3.63, 8.7], [2.72, 6.88, 8.45], [7.3, 6.02, 2.25], [1.0, 7.33, 6.65], [1.4, 4.57, 3.49], [6.56, 7.48, 4.1], [3.46, 5.96, 6.22], [3.55, 5.3, 1.88], [7.76, 6.63, 8.31], [0.29, 1.39, 3.49], [7.3, 2.42, 7.26], [1.36, 0.86, 1.36], [6.24, 5.4, 6.29]], "H": [[6.9, 1.64, 3.04], [4.69, 0.76, 2.32], [7.87, 5.55, 4.56], [3.0, 5.85, 8.69], [3.33, 2.16, 2.35], [7.16, 0.38, 5.45], [8.73, 3.21, 3.06], [3.1, 8.78, 4.65], [5.18, 3.47, 1.86], [1.23, 3.0, 4.95], [5.91, 0.59, 3.8], [7.27, 7.54, 6.27], [8.17, 2.68, 5.05], [3.95, 4.62, 2.64], [8.37, 2.83, 0.25], [5.56, 5.31, 3.34], [1.09, 8.29, 4.43], [1.33, 2.87, 1.6], [8.5, 4.26, 5.88]], "N": [[5.55, 5.34, 0.17], [8.86, 4.22, 2.95], [5.26, 7.37, 1.77], [1.51, 3.71, 1.07], [0.84, 7.25, 2.56], [3.61, 4.13, 4.4], [3.17, 1.8, 5.76], [6.59, 7.55, 8.54], [8.4, 0.16, 8.41], [4.05, 6.72, 3.93], [3.1, 8.03, 2.19]]}}, "density": {"method": "It's an input.", "g_per_cm3": 2.63}, "pressure": {"method": "The static pressure at that density, in r²SCAN+rVV10 by our DFT code.", "known_error": "It was within 1.5 GPa of VASP's in 19 films. It depends on the quench, and isn't a prediction of a deposited film's stress.", "caution": "Some of these results are doubtful; see the notes after them.", "gpa": 22.2, "notes_on_the_results": {"caution": ["At this density the quenched network is strongly compressed, so the values below aren't those of a film that is free of stress."]}}, "thermal_conductivity": {"method": "Calculated by the harmonic theory of Allen and Feldman, in r²SCAN+rVV10 without spin, by our plane-wave PAW DFT code. That relaxed the cell's atoms again at its volume, to 0.003 eV/Å, and found its force constants by perturbation theory, at 500 eV and the k-point (¼, ¼, ¼). They were interpolated to 4×4×4 wavevectors, with the long-ranged forces of the Born charges. A mode's diffusivity sums its couplings to the others by the heat flux, and we gave that sum's delta function a Gaussian's standard deviation of 2.4 meV, which is four spacings of the lower half of the modes. The modes have Bose–Einstein statistics, and the structure is frozen at every temperature. Anharmonicity, the long free paths of sound waves, any electrons' heat and a film's interfaces are left out.", "known_error": "It failed its check, and can read far too low. For 17 films of silicon nitride, silicon and carbon at room temperature, it gave a median 0.7 of the measured value, and 0.4 to 1.0 for eight in ten. It told them apart no better than one constant does. Hydrogenated silicon came out at a third of the measured value, and a bulk diamond-like carbon at under a tenth. Three carbon films read 0.8 to 1.5 at room temperature, and 0.4 to 0.9 at 100 K.", "cautions": ["Some of these results are doubtful; see the notes after them."], "at_300_k_w_per_m_k": 1.8, "along_x_y_and_z_at_300_k_w_per_m_k": [2.06, 1.53, 1.81], "by_temperature_w_per_m_k": {"100 K": 0.479, "150 K": 0.869, "200 K": 1.23, "250 K": 1.55, "300 K": 1.8, "400 K": 2.17, "500 K": 2.41, "600 K": 2.57}, "notes_on_the_results": {"cautions": ["In this cell, halving or doubling the Gaussian changes the value at 300 K by 12%.", "In this cell, halving or doubling the Gaussian changes the value at 100 K by 34%."]}}, "dielectric_response": {"method": "Perturbation theory in r²SCAN+rVV10 by our DFT code, on a shifted 2×2×2 mesh, with the ions' part from the harmonic modes at Γ. One soft mode can dominate that part in a cell.", "known_error": "These weren't checked against measurements, and defect levels in a quenched cell's gap can inflate them. In 16 cells the electronic constant was a median 7% above that of a method in VASP, and the static one 11%. In this cell, the program warned that the k-points may be too few for this response.", "electronic_dielectric_constant": 12.4, "static_dielectric_constant": 17.7, "mean_born_charges_e": {"B": 1.16, "C": -1.46, "H": -0.14, "N": -2.1}}, "run_times": ["r²SCAN+rVV10 relaxation, perturbation theory with a field and Allen–Feldman sums in our DFT code (113 atoms): 445 s on 16 vCPUs (AMD EPYC)."]}